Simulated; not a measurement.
{"title": "Re dissolved in orthorhombic MoN", "series": ["Guests in orthorhombic MoN, between the sites", "Guests in orthorhombic MoN, on the Mo site", "Re in conducting nitrides, between the sites", "Re in conducting nitrides, on a metal's site"], "method": "Plane-wave PAW DFT in our DFT code, in a neutral periodic cell of the ideal crystal, of fixed size, at 0 K, with no zero-point energy or spin–orbit coupling. The learned potential PET-OMat-S 1.0 proposed starting structures, and gives none of the values. r²SCAN relaxed them with quicker settings: a 2×2×2 k-mesh, a smearing of 0.2 eV, coarser grids, larger cores for a host's late metals, and plane waves that fade out around 390 eV. r²SCAN's energies are single points at those structures, on a 7×7×6 mesh (interpolated from a coarser one) with that cutoff at 510 eV and a search for lower electronic and magnetic states, and are extrapolated from a smearing of 0.1 eV to none. PBEsol, RPBE and optB86b-vdW gave single points on the coarse mesh, with spin only where r²SCAN has moments and with those structures stretched to each one's own lattice, and take r²SCAN's correction for the mesh.", "definitions": "A solution energy is that of putting one guest atom in the crystal, and is positive where that costs energy. The guest comes from hexagonal close-packed Re. A removed host atom goes to a reservoir at either of two limits. Each is where the host meets that pure element (body-centred cubic Mo; N₂ gas) or, if that comes first, where the other element's vacancies cost nothing. Each method has its own limits, which are named as in r²SCAN. These are outer bounds, which ignore antisites, the host's other compounds and any that the guest would form. A relaxation volume is by how much the defect would swell the crystal at a fixed shape (which the bulk modulus also assumes), from the cell's pressure. The strain energy is roughly what that swelling would take off the solution energy, and hasn't been taken off. A route's highest saddle includes the making of any vacancy, and so is its activation energy in equilibrium, along its easiest direction. Routes and sites that aren't listed aren't compared, and may be lower.", "known_errors": "These solution energies haven't been checked against measurements. Interstitials' barriers in compounds haven't been checked against measurements. In compounds, activation energies were on average 51% off the measured ones, and 9 of 10 were too high. That misses our mark for the values. In tests, a final mesh 1.6 times as dense moved 9 solution energies by 0.03 eV on average (0.9% of their size, and 0.06 eV at most). Cells of twice the size moved 15 solution energies by 0.05 eV on average (1.4% of their size, and 0.19 eV at most). VASP in our DFT code's place moved 9 solution energies by 0.01 eV on average (0.3% of their size, and 0.03 eV at most).", "doubts": ["Some of these results are doubtful; see the notes after them."], "host": {"name": "orthorhombic MoN", "structure": "MnP type, a distortion of the NiAs stacking, as a model of the hexagonal δ phase, which is unstable at 0 K in r²SCAN", "space_group": "Pnma (62)", "r²SCAN lattice constants, Å": [5.619, 2.854, 5.016], "r²SCAN bulk modulus, GPa": 355, "supercell": "96 sites, at least 10.24 Å from their images", "formation energy, eV per atom": {"r²SCAN": -0.51, "PBEsol": -0.61, "RPBE": -0.22, "optB86b-vdW": -0.59}, "r²SCAN mean Bader charges, e": {"Mo": 1.48, "N": -1.48}, "r²SCAN chemical potentials, in eV from the pure elements'": {"Mo-rich": {"Mo": 0.0, "N": -1.03}, "N-rich": {"Mo": -1.03, "N": 0.0}}}, "sites": {"on the Mo site": {"solution energy, eV": {"against pure Mo": {"r²SCAN": 1.3, "PBEsol": 1.37, "RPBE": 1.33, "optB86b-vdW": 1.37}, "Mo-rich": {"r²SCAN": 1.3, "PBEsol": 1.37, "RPBE": 1.33, "optB86b-vdW": 1.37}, "N-rich": {"r²SCAN": 0.28, "PBEsol": 0.3, "RPBE": 0.89, "optB86b-vdW": 0.29}}, "agreement": "r²SCAN, PBEsol, RPBE and optB86b-vdW put its value against pure Mo from 1.30 to 1.37 eV, a spread of 5% of r²SCAN's value.", "in r²SCAN": {"guest's nearest atoms' distances, Å": {"N": [2.14, 2.15, 2.15, 2.17, 2.17, 2.17], "Mo": [2.65, 2.68, 2.74]}, "guest's Bader charge, e": 1.38, "guest's Bader volume, Å³": 11.6, "guest's moment, μB": 0.0, "relaxation volume, Å³": -0.3, "those distances in the perfect crystal, Å": {"N": [2.15, 2.18, 2.18, 2.18, 2.18, 2.22], "Mo": [2.65, 2.65]}, "guest's distance from the site, Å": 0.06, "largest move of a host atom, Å": 0.08, "strain energy of the fixed cell, eV": 0.0, "atoms around the guest (x y z from it, Å)": "N 1.49 0.05 1.53; N -1.50 -1.36 0.72; N 1.34 -1.36 -1.00; N -1.26 0.04 -1.76; N 1.25 1.47 -0.99; N -1.46 1.47 0.65; Mo 0.01 -1.44 2.23; Mo 0.01 1.54 2.19; Mo -0.01 -2.74 -0.03; Mo 2.81 0.11 -0.30; Mo -2.83 0.00 -0.29; Mo -0.01 2.98 -0.04; Mo 0.02 -1.31 -2.80; Mo 0.01 1.45 -2.82; N -1.27 0.07 3.19"}}, "added, as an interstitial": {"solution energy, eV": {"r²SCAN": 8.36, "PBEsol": 8.09, "RPBE": 7.61, "optB86b-vdW": 7.97}, "agreement": "r²SCAN, PBEsol, RPBE and optB86b-vdW put it from 7.61 to 8.36 eV, a spread of 9% of r²SCAN's value.", "in r²SCAN": {"form": "The guest lies off the sites, 1.66 Å from the nearest.", "guest's nearest atoms' distances, Å": {"N": [1.9, 1.9, 1.92], "Mo": [2.47]}, "guest's Bader charge, e": 0.79, "guest's Bader volume, Å³": 11.1, "guest's moment, μB": 0.0, "relaxation volume, Å³": 23.2, "atoms around the guest (x y z from it, Å)": "N 0.10 1.63 -0.97; N 0.07 -1.63 -0.98; N -0.19 0.00 1.91; Mo -1.56 -1.68 0.91; Mo -1.54 -0.01 -1.94; Mo 1.55 1.67 0.99; Mo -1.58 1.67 0.93; Mo 1.56 -1.65 1.02; Mo 1.54 0.00 -1.99; N 2.75 0.00 -0.03; N -2.94 0.00 -0.04; N -0.08 2.86 1.71; N -0.08 -2.86 1.71; N -0.01 0.00 -3.43", "strain energy of the fixed cell, eV": 0.62}}}, "compared": {"Mo-rich": {"lowest of these sites": {"r²SCAN": "Mo site", "PBEsol": "Mo site", "RPBE": "Mo site", "optB86b-vdW": "Mo site"}, "each route's highest saddle over the guest on its lowest site, eV": {"as an interstitial": {"r²SCAN": 10.5, "PBEsol": 10.54, "RPBE": 9.66, "optB86b-vdW": 10.23}, "by Mo vacancies": {"r²SCAN": 3.54, "PBEsol": 3.95, "RPBE": 3.03, "optB86b-vdW": 3.82}}, "lowest of these routes": {"r²SCAN": "by Mo vacancies", "PBEsol": "by Mo vacancies", "RPBE": "by Mo vacancies", "optB86b-vdW": "by Mo vacancies"}}, "N-rich": {"lowest of these sites": {"r²SCAN": "Mo site", "PBEsol": "Mo site", "RPBE": "Mo site", "optB86b-vdW": "Mo site"}, "each route's highest saddle over the guest on its lowest site, or in a pair with a vacancy where that lies lower, eV": {"as an interstitial": {"r²SCAN": 11.73, "PBEsol": 11.89, "RPBE": 10.25, "optB86b-vdW": 11.56}, "by Mo vacancies": {"r²SCAN": 2.71, "PBEsol": 3.16, "RPBE": 2.73, "optB86b-vdW": 3.01}}, "such a pair's depth under the lowest site, with its vacancy paid for and with no clusters, eV": {"on Mo sites": {"r²SCAN": 0.2, "PBEsol": 0.28, "RPBE": 0.14, "optB86b-vdW": 0.26}}, "lowest of these routes": {"r²SCAN": "by Mo vacancies", "PBEsol": "by Mo vacancies", "RPBE": "by Mo vacancies", "optB86b-vdW": "by Mo vacancies"}}}, "notes_on_the_results": {"doubts": ["With the quicker settings the perfect supercell distorts by itself, and gains 0.07 eV. Its defects may distort it differently, so their energies are uncertain by about that much.", "The route as an interstitial has doubts, which its own record lists.", "The route by Mo vacancies has doubts, which its own record lists."]}, "run_times": ["r²SCAN relaxation of the perfect supercell, in our DFT code (96 atoms): 48 s on 16 vCPUs (AMD EPYC).", "r²SCAN single points at the full cutoff, on the fine mesh with a search for lower electronic states, and on the coarse mesh, in our DFT code (96 atoms): 607 s on 16 vCPUs (AMD EPYC).", "single points in PBEsol, RPBE, optB86b-vdW, in our DFT code (96 atoms): 63 s on 8 vCPUs (AMD EPYC).", "relaxations of a reference crystal or molecule in each functional, in our DFT code, 8 runs (1 to 8 atoms): 6 to 66 s each on 8 vCPUs (AMD EPYC).", "a search for single sites' forms with the learned potential PET-OMat-S 1.0, which only proposes structures (96 atoms): 55 s on 4 vCPUs (AMD EPYC).", "r²SCAN relaxations of one site, in our DFT code (96 atoms): 188 s on 8 vCPUs (AMD EPYC 9755).", "r²SCAN single points at the full cutoff, on the fine mesh with a search for lower electronic states, and on the coarse mesh, in our DFT code, 4 runs (96 to 97 atoms): 19 to 33 s each on one H100.", "single points in PBEsol, RPBE, optB86b-vdW, in our DFT code, 2 runs (96 to 97 atoms): 11 to 16 s each on one H100.", "a search for forms and paths with the learned potential PET-OMat-S 1.0, which only proposes structures (97 atoms): 1,345 s on 8 vCPUs (AMD EPYC).", "a stretch of the search for the lowest path, which is many r²SCAN relaxations and elastic bands, in our DFT code, 2 runs (97 atoms): 1,132 to 1,382 s each on one H100.", "a search for forms and paths with the learned potential PET-MAD-S 1.6, which only proposes structures (97 atoms): 2,615 s on 8 vCPUs (Intel Xeon)."]}